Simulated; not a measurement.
{"formula": "PbIBr", "space_group": "Pnma", "property": "lattice thermal conductivity", "of": {"temperature_K": 600}, "method": {"name": "the phonons' Boltzmann equation with three-phonon, four-phonon and isotope scattering, and wave-like tunnelling between branches, on forces from r²SCAN+rVV10", "program": "The DFT code, phono3py 4.13 and FourPhonon 1.3, with our own scripts for the force constants", "known_error": "In our tests near 300 K, some in PBEsol, crystals that were too anharmonic for this method or had imaginary modes came out at 0.3 to 4 times the measured value."}, "notes": ["I and Br are ordered here on sites with like surroundings, over which a real sample may mix them at random. The conductivity is the ordered model's. Scattering by disorder is left out, so the disordered alloy's may be several times lower, above all where it mixes unlike masses.", "Wavevectors q are in the reciprocal axes of the conventional cell.", "The vibrations are calculated without spin–orbit coupling, which can shift them with such heavy atoms.", "The remaining notes are on the crystal's structure and ground state.", "Without spin–orbit coupling, the gap in r²SCAN+rVV10 of a halide of Tl or Pb is typically about 10% too narrow.", "With spin–orbit coupling a gap in r²SCAN+rVV10 is usually too narrow, so it needn't be nearer the real one than the gap without."], "caution": "Some of these results are doubtful; see the notes after them.", "structure": {"cell": {"a": 8.664, "b": 4.443, "c": 10.485}, "sites": [["Pb", "4c", 0.1639, 0.25, 0.1546], ["I", "4c", 0.0004, 0.25, 0.6708], ["Br", "4c", 0.3428, 0.25, 0.4464]], "relaxed_in": "r²SCAN+rVV10", "starting_structure": "a calculated one from the Materials Project"}, "values": {"conductivity_W_per_m_K": null}, "ground_state": {"method": "r²SCAN+rVV10", "program": "dft", "energy_above_hull_meV_per_atom": 0, "magnetic_order": "none"}, "notes_on_the_results": {"notes": ["The conductivity isn't settled, since in displacements as large as thermal motion's at 600 K the cubic forces are 33.7% of the harmonic ones, and we trust force constants of the lattice at rest only up to 30%. The fitted force constants give no imaginary phonon.", "Its phonons' widths are on average 21.2% of their frequencies, counting none as over 100%, where we trust this perturbation theory only up to 8%. Without four-phonon scattering, whose calculated rates are unsure once they are so high, the mean width would be 14.1%. The solution itself came to 0.23 W/(m K), as a mean over directions. That and the figures below may be far off, and count as no values. In our tests, crystals that were too anharmonic mostly came out at 0.4 to 0.9 times their measured conductivities, but CuI at 4 times. The force constants were fitted to the forces in 118 randomly displaced supercells, with Born charges found by perturbation theory with r²SCAN.", "By direction, the solution came to 0.19 W/(m K) along a, 0.29 along b and 0.20 along c.", "The heat capacity is 1.23 MJ/(m³ K). In displacements as large as classical thermal motion's, the cubic forces are 34% of the harmonic ones. The strongest bonds set that figure, which says little of a loosely held atom. Over all the modes, most of which carry little heat, the phonons' widths are on average 21.2% of their frequencies, and would be 14.1% without four-phonon scattering. Four-phonon collisions make 31% of the scattering of those that carry the heat.", "Half of the heat is carried by phonons below 17 cm⁻¹, and nine tenths below 68, in a spectrum that reaches 144. Half is carried by free paths of over 3.2 nm, in modes that hold 0.64% of the heat capacity. Half is carried by phonons that are faster than 1.1 km/s, and half by those that live longer than 2.6 ps. These medians follow whichever modes still carry the heat, so more scattering can raise them.", "By frequency, in steps of 10 cm⁻¹ from zero, the shares of the heat are 24, 33, 11, 9, 7, 4, 2, 3, 1 and 2%, with 4% above 100. By branch, counted from the lowest at each wavevector, the first 6 carry 25, 21, 20, 2, 2 and 2%, and the other 30 together 27%.", "These are the 8 modes with the largest shares of the heat on this mesh of 735 wavevectors, each with its number of equivalent wavevectors, its frequency, speed and lifetime, and their joint share: branch 3 at q = (0, 1/15, 0), ×2, 12 cm⁻¹, 2.3 km/s, 14 ps, 4.4%; branch 3 at q = (0, 1/15, 1/7), ×4, 17 cm⁻¹, 2.3 km/s, 4.9 ps, 2.6%; branch 1 at q = (0, 1/15, 1/7), ×4, 7 cm⁻¹, 1.1 km/s, 20 ps, 2.4%; branch 1 at q = (1/7, 1/15, 0), ×4, 9 cm⁻¹, 1.2 km/s, 15 ps, 2.4%; branch 2 at q = (0, 1/15, 0), ×2, 8 cm⁻¹, 1.6 km/s, 15 ps, 2.3%; branch 2 at q = (0, 0, 1/7), ×2, 7 cm⁻¹, 1.5 km/s, 18 ps, 2.2%; branch 3 at q = (0, 0, 1/7), ×2, 9 cm⁻¹, 1.8 km/s, 13 ps, 2.2%; branch 1 at q = (1/7, 1/15, 1/7), ×8, 10 cm⁻¹, 1.1 km/s, 9.3 ps, 2.2%. The modes nearest Γ also stand for the longer waves that the mesh misses, so their shares, and those of the lowest frequencies, depend on the mesh. The four-phonon rates are sampled at random, so the lifetime and share of a mode that is scattered mostly that way can be far off.", "It would be 18% higher without four-phonon scattering, the same with one isotope of each element, and the same by relaxation times, which treat every collision as resisting the flow. Tunnelling between modes gives 63% of it, or 0.14 W/(m K), which is left out of the shares of the heat above. Our own correction for the longest sound waves, which phono3py's mesh samples poorly, gives 5% of the conductivity. In grains of 100 nm, whose walls scatter every phonon, it is 0.22 W/(m K), or 96% as much. That includes 0.14 W/(m K) of tunnelling, which was calculated again with the walls' scattering added to the modes' widths. Of the heat in those grains, tunnelling aside, half is carried below 18 cm⁻¹ and nine tenths below 73, and the lowest three branches carry 63%. With tunnelling, the conductivity within such a grain is 0.19 W/(m K) along a, 0.28 along b and 0.19 along c. Tunnelling isn't calculated again for the mean values without four-phonon scattering and with one isotope of each element, but is held at 0.14 W/(m K).", "By the fitted force constants, the lowest optical mode at Γ is 25 cm⁻¹, moving the atoms mostly along b, with 96% of its kinetic energy on Pb; and the lowest mode of the waves that double the cell, at q = (0, 0, 1/2), is 17 cm⁻¹, moving the atoms mostly along a, with 60% of its kinetic energy on Pb, 27% on I and 14% on Br. Under 40 cm⁻¹ the fit can be off by tens of cm⁻¹, and can hide a weak instability. A mode can be low because its atoms are heavy, so these shares needn't show which atom is held most loosely.", "At 600 K its phonons are strongly damped. Heat then also shifts their frequencies, which is left out, and can change the value by a third or more.", "A separate calculation of its harmonic spectrum, by frozen waves, found no imaginary mode at its own wavevectors."]}, "run_times": {"this_property": ["Drawing of randomly displaced supercells: 1 s on 4 vCPUs (AMD EPYC).", "r²SCAN+rVV10 single point, 122 runs: from 8 s (36 atoms, 4 k-points) to 31 s (60 atoms, 2×2×2 k-mesh) on 16 vCPUs (AMD EPYC), summing to 33 min.", "r²SCAN DFPT permittivity and Born charges with their ground state (12 atoms, 40 k-points, further k-points of its own for the field's response): 29 s on 4 vCPUs (AMD EPYC 9R05).", "phono3py and FourPhonon, phonon Boltzmann transport with three-phonon scattering and randomly sampled four-phonon processes, after a fit of force constants to given forces (12 atoms, 735 three-phonon q-points): 3.7 min on 16 vCPUs (Intel Xeon).", "Together these used 9.8 vCPU-hours."]}}